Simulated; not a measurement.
{"formula": "SAt2O6", "space_group": "C2/c", "property": "electric field gradients and quadrupole couplings", "method": {"name": "r²SCAN+rVV10", "program": "dft", "known_error": "In our tests on 74 crystals, 83 quadrupole couplings of various elements lay typically 10% from the measured ones, and within 25% four times in five, though small ones can be far off."}, "notes": ["The gradients are for atoms at rest. Vzz is the tensor's principal value of largest size. A coupling is the size of eQVzz/h, for the isotope's tabulated quadrupole moment Q (Stone, IAEA, INDC(NDS)-0833, 2021). A site's number counts its element's sites in the structure's order.", "Spin–orbit coupling is left out, which can move the gradients at and beside At. In our tests it moved some heavy elements' by next to nothing, and Bi's in Bi₂Se₃ by over half.", "We haven't compared a gradient at At with measurement, so the known error doesn't cover it.", "The remaining notes are on the crystal's structure and ground state.", "Nearly all the compounds of At from which the hull is built are copies of like elements' compounds, so a missing competing phase is likelier than usual.", "Spin–orbit coupling, left out unless a result names it, is strong in At. In our r²SCAN tests it raised four astatides' formation energies by 0.2 eV per At atom, lowered KAtF₄'s by as much, and narrowed the astatides' gaps by up to 0.9 eV.", "The gap in r²SCAN+rVV10 is typically 20 to 30% too narrow, by our tests."], "values": {"sites": {"S": {"Vzz_1e21_V_per_m2": 0.76, "asymmetry": 0.46, "isotope": "33S", "quadrupole_coupling_size_MHz": 1.28, "highest_NQR_line_MHz": 0.662}, "At": {"Vzz_1e21_V_per_m2": -423, "asymmetry": 0.13}, "O1": {"Vzz_1e21_V_per_m2": 13.4, "asymmetry": 0.25, "Vzz_axis": "towards a neighbouring S", "isotope": "17O", "quadrupole_coupling_size_MHz": 8.27, "highest_NQR_line_MHz": 2.45}, "O2": {"Vzz_1e21_V_per_m2": 13.2, "asymmetry": 0.37, "Vzz_axis": "towards a neighbouring S", "isotope": "17O", "quadrupole_coupling_size_MHz": 8.15, "highest_NQR_line_MHz": 2.38}, "O3": {"Vzz_1e21_V_per_m2": 13.8, "asymmetry": 0.64, "Vzz_axis": "at 27° to its shortest bond (to At)", "isotope": "17O", "quadrupole_coupling_size_MHz": 8.55, "highest_NQR_line_MHz": 2.4}}}, "structure": {"cell": {"a": 15.707, "b": 4.751, "c": 9.884, "beta": 125.47}, "sites": [["S", "4e", 0, 0.1846, 0.25], ["At", "8f", 0.1613, 0.2911, 0.7532], ["O", "8f", 0.021, 0.3606, 0.1487], ["O", "8f", 0.0916, 0.0039, 0.3682], ["O", "8f", 0.2163, 0.4973, 0.1363]], "relaxed_in": "r²SCAN+rVV10", "starting_structure": "a guess, made by putting other elements into another crystal's structure, with its cell estimated from like compounds, by learned potentials and a fit to DFT's volumes"}, "ground_state": {"method": "r²SCAN+rVV10", "program": "dft", "energy_above_hull_meV_per_atom": 0, "magnetic_order": "none"}, "notes_on_the_results": {"notes": ["By Löwdin's projections, O1's p orbital along the axis of Vzz holds 1.45 electrons, and the two across it 1.78 each on average; O2's p orbital along the axis of Vzz holds 1.45 electrons, and the two across it 1.77 each on average; O3's p orbital along the axis of Vzz holds 1.39 electrons, and the two across it 1.77 each on average. These counts move charge from anions to cations, so they compare only between sites with like neighbours, and to about 0.03 electron. In our tests such counts followed large changes of a gradient, but not always those of about 10%."]}, "run_times": {"this_property": ["r²SCAN+rVV10 single point with electric field gradients (18 atoms, 135 k-points): 13 s on 16 vCPUs (Intel Xeon).", "r²SCAN+rVV10 single point (18 atoms, 135 k-points): 22 s on 16 vCPUs (Intel Xeon).", "Together these used 9.3 vCPU-minutes."]}}